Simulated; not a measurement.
{"formula": "Ca2ScTaN4", "space_group": "P2/m", "property": "Bader charges", "method": {"name": "r²SCAN, with Bader's analysis of the density", "program": "our DFT code", "known_error": "In our tests on over 100 crystals, our DFT code's and VASP's mean charges of an element differed by 0.01 e in the median, and by about 0.3 e at most, in perchlorates, where our DFT code's match a calculation with all the electrons."}, "notes": ["A Bader charge is not an oxidation state: in a salt it's usually smaller, and in an alloy it also counts how the atoms share the space.", "Our own script averages the atoms' charges, and gives any maximum of the density on a bond between two like atoms of a non-metal or metalloid to those atoms.", "The values leave out spin–orbit coupling."], "caution": "The crystal's structure or ground state is in some doubt; see the notes after the results.", "values": {"mean_charges_e": {"Ca": 1.42, "Sc": 1.9, "Ta": 2.56, "N": -1.82}, "mean_basin_volumes_Å3": {"Ca": 11.4, "Sc": 8.8, "Ta": 10.2, "N": 14.5}}, "structure": {"cell": {"a": 5.597, "b": 3.223, "c": 5.823, "beta": 108.54}, "sites": [["Ca", "1a", 0, 0, 0], ["Ca", "1e", 0.5, 0.5, 0], ["Sc", "1f", 0, 0.5, 0.5], ["Ta", "1g", 0.5, 0, 0.5], ["N", "2m", 0.2542, 0, 0.7099], ["N", "2n", 0.2752, 0.5, 0.2894]], "relaxed_in": "r²SCAN", "starting_structure": "a calculated one from the Alexandria database"}, "ground_state": {"method": "r²SCAN", "program": "our DFT code", "energy_above_hull_meV_per_atom": 24, "magnetic_order": "none"}, "notes_on_the_results": {"notes": ["The remaining notes are on the crystal's structure and ground state.", "In r²SCAN, a gap as narrow as this crystal's is often half the real one, or less."]}, "run_times": {"this_property": ["Our DFT code, r²SCAN single point with Bader charges (8 atoms, 384 k-points): 18 s on 4 vCPUs (AMD EPYC)."]}}